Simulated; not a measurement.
{"formula": "Mg3Si6P8", "space_group": "P4_332", "property": "point defect", "of": {"defect": "Se on P's site", "site": ["P", "24e", 0.1117, 0.1374, 0.3757]}, "method": {"name": "r²SCAN supercell at one k-point, searched from several starting structures in PBEsol, corrected for its size, and set against HSE06's band edges", "program": "VASP 6.6.1, with our DFT code for the band edges and the permittivity, and pydefect 0.10.1 for the correction"}, "notes": ["The remaining notes are on the crystal's structure and ground state.", "The gap in r²SCAN is typically 20 to 30% too narrow, by our tests."], "caution": "Some of these results are doubtful; see the notes after them.", "structure": {"cell": {"a": 11.287}, "sites": [["Mg", "4a", 0.125, 0.125, 0.125], ["Mg", "8c", 0.4888, 0.4888, 0.4888], ["Si", "24e", 0.049, 0.3198, 0.4205], ["P", "8c", 0.3537, 0.3537, 0.3537], ["P", "24e", 0.1117, 0.1374, 0.3757]], "relaxed_in": "r²SCAN", "starting_structure": "a calculated one from the Open Quantum Materials Database"}, "values": {"host_band_gap_eV": 2.69, "stable_charges": [1, -1], "transition_levels": [{"charges": "+1/-1", "above_valence_band_eV": 2.09, "below_conduction_band_eV": 0.59}], "formation_energy_with_fermi_level_at_valence_band_top_eV": {"+1": -0.41, "0": 1.85, "-1": 3.78}, "formation_energy_with_fermi_level_in_mid_gap_eV": 0.94, "growth_for_these_energies": {"favours_the_defect": "most", "chemical_potentials_from_elements_at_0_K_eV": {"Se": -1.57, "P": -0.36}, "in_equilibrium_with": ["the phases into which the crystal would decompose, in its place", "solid SiP from the Materials Project", "solid MgSiP₂ from the Materials Project", "solid MgSe from the Materials Project"]}, "capture_of_a_carrier": {"charge_before": -1, "captures": "hole", "zero_phonon_line_eV": 1.93, "relaxation_energy_eV": 0.68, "mean_phonon_energy_meV": 23, "huang_rhys_factor": 29.5, "classical_barrier_to_nonradiative_capture_eV": 0.58, "emission_peak_if_radiative_eV": 1.26, "emission_width_at_300_K_eV": 0.46}}, "ground_state": {"method": "r²SCAN", "program": "our DFT code", "energy_above_hull_meV_per_atom": 8, "magnetic_order": "none"}, "notes_on_the_results": {"notes": ["Charges from +1 to −1 were calculated, in a supercell of 68 atoms whose images lie 11.3 Å apart. There, at one mean-value k-point, away from Γ, VASP relaxed 13 defect structures with PBEsol, and then, with r²SCAN, the best at each charge that the defect held. A relaxation stops, often at its first step in the second functional, once it is predicted to gain under 4 meV more in the first or 8 meV in the second, and that gain is counted. One that runs out of steps may have up to 50 meV left. The size correction (after Kumagai and Oba) uses a static permittivity of 10.9. Of two sites it is on the one that is lowest at a charge of +1, by 0.54 eV in PBEsol. Its other charges were started only there, and on another site its levels may differ.", "Aligned by the mean electrostatic potential, HSE06's valence-band top lies 0.32 eV below r²SCAN's, and its conduction-band bottom 0.13 eV above r²SCAN's, whose gap is 2.24 eV with the supercell's settings. Unless it is said below, a deep level stays put while those edges move, so its depth changes by that edge's shift.", "The level (+1/−1) takes more than one electron at once (negative U), and there the charge 0 lies 0.16 eV higher.", "At a charge of +1, it has 2 Si at 2.36 Å and 1 Mg at 2.63 Å, where P had 2 Si at 2.23 Å and 1 Mg at 2.51 Å. At a charge of −1, it has 1 Si at 2.28 Å and 2 Mg at 2.54 to 2.68 Å, where P had 2 Si at 2.23 Å and 2 Mg at 2.51 to 2.84 Å (of which 1 Si is now 3.29 Å away), and lies 1.1 Å off the site.", "These energies put the crystal 8 meV per atom above its competing phases of other formulas, which is within the functional's error, so it is taken as level with them, which narrows the chemical potentials' range or fixes them.", "At a charge of −1 the defect can capture a hole from the valence-band top, which frees 1.93 eV. The atoms then move, by 7.5 amu^½ Å in mass-weighted distance, and give 0.68 eV to phonons, so the emission peaks at 1.26 eV. Of that relaxation, 0.05 eV is the correction for the cell's size, mostly for the ions' polarisation beyond it. The motion and its forces are only those within the cell. By the forces that set off that motion, the phonons' mean energy is 23 meV, and so the Huang–Rhys factor is 30. That makes the band 0.29 eV wide at half its height in the cold, and 0.46 eV at 300 K. The two states' parabolas cross 0.58 eV up, which is the classical barrier to capture without light. Any error in HSE06's gap passes into these energies. This capture is at the level (0/−1), 1.93 eV above the valence-band top and 0.75 eV below the conduction-band bottom. That isn't among the levels above, since the state at a charge of 0 misses being stable by 0.16 eV where it comes nearest. In that state, with one unpaired electron and 62% of the atoms' spin on one Si and one Se, it has 2 Si at 2.31 to 2.64 Å and 1 Mg at 2.58 Å, where P had 2 Si at 2.23 Å and 1 Mg at 2.51 Å, and lies 0.4 Å off the site. Stiff modes rule the phonons' mean energy, so the Huang–Rhys factor is a lower bound. In our tests in GaN, this method's emission peaks were 0.15 to 0.9 eV too low.", "With the Fermi level less than 0.41 eV above the valence-band top its energy is below zero, so it would form until it had pushed the Fermi level back.", "Only the nearest neighbours are listed, so longer bonds may be left out. HSE06 often makes so wide a gap too narrow, by a few tenths of an eV or, in the widest, by over 2 eV, so levels may lie further from one edge or both than is given, and one just inside the true gap may be missed. The edges' error also passes into the formation energies of charged states, and of those with a shallow or localised carrier."], "on_the_method": {"known_error": "Twenty donors' levels were 0.15 eV from measured ones on average, but the seven deeper than 0.1 eV were 0.4 off and the worst 1.4; formation energies were 0.5 eV off for Schottky and Frenkel pairs, nearly all in halides, and a like calculation of neutral oxygen vacancies was 0.8 eV off."}}, "run_times": {"this_property": ["Our DFT code, r²SCAN single point (68 atoms, 2×2×2 k-mesh): 41 s on 4 vCPUs (Intel Xeon).", "Our DFT code, HSE06 single point with band energies (68 atoms, 4 k-points, bands at 3 k-points): 6.2 min on 32 vCPUs (Intel Xeon).", "Our DFT code, r²SCAN single point with band energies (68 atoms, 3×3×3 k-mesh, bands at 4 k-points): 40 s on 16 vCPUs (Intel Xeon).", "Our DFT code, r²SCAN DFPT Γ-point phonons, permittivity and Born charges with their ground state (68 atoms, 3×3×3 k-mesh, further k-points of its own for the field's response): 6.9 min on 16 vCPUs (Intel Xeon).", "pydefect, finite-size charge corrections, 13 runs: 2 to 4 s each on 4 vCPUs, summing to 29 s.", "Its runs, timed or not, include those on the perfect crystal, and any on an element, but not those behind its hull of competing phases."]}}